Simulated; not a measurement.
{"formula": "CdMnAl4Se8", "space_group": "P-4", "property": "magnetic ordering temperature, exchange couplings and magnons", "method": {"name": "r²SCAN+rVV10 fit to collinear orders' energies, with a classical Monte Carlo", "program": "The DFT code and UppASD 6.0.2", "known_error": "On insulators in our tests, it came within a quarter of the measured ordering temperature for 8 of 17, and was mostly too high."}, "notes": ["These values belong to the calculated collinear order, which may well not be the real one, and another order would have others.", "The couplings are from the energies of collinear orders, with the relaxed crystal held. 10 runs were made, in cells of up to 28 atoms. The k-meshes have 16 to 27 points.", "The model leaves out anisotropy, which can hold a collinear order against a small gain.", "The Curie–Weiss temperature is much rougher than an ordering temperature, and can have the wrong sign where couplings compete.", "A coupling's neighbours are the number of such pairs that an atom of its first site has, on average.", "With the same couplings, quantum spins S would have mean-field and Curie–Weiss temperatures (S + 1)/S times as large as these classical ones.", "For Cr, Mn, Fe and Ni, r²SCAN's couplings are about 1.2 to 2.2 times too strong (judging by Alaei et al., arXiv:2504.15764). Classical spins order too low, which partly hides that in the temperature.", "The remaining notes are on the crystal's structure and ground state.", "Without a U, the gap in r²SCAN+rVV10 of a compound with moments on an open d shell can be several times too narrow.", "r²SCAN+rVV10 can choose the wrong magnetic order, or give one to a crystal that really has none."], "caution": "Some of these results are doubtful; see the notes after them.", "structure": {"cell": {"a": 5.725, "c": 10.726}, "sites": [["Cd", "1a", 0, 0, 0], ["Mn", "1d", 0.5, 0.5, 0.5], ["Al", "1b", 0, 0, 0.5], ["Al", "1c", 0.5, 0.5, 0], ["Al", "2g", 0, 0.5, 0.2517], ["Se", "4h", 0.2357, 0.2411, 0.6323], ["Se", "4h", 0.2632, 0.7269, 0.861]], "relaxed_in": "r²SCAN+rVV10", "starting_structure": "a calculated one, made by putting other elements into a structure from the Materials Project or the Crystallography Open Database and relaxing it with the learned potential PET-OMat"}, "values": {"neel_temperature_K": null, "mean_field_temperature_K": null, "curie_weiss_temperature_K": -15, "model_keeps_the_order": false, "magnon_bandwidth_meV": null, "mean_spins_with_what_they_induce_μB": {"Mn": 5.0}, "chief_couplings": [{"pair": "Mn–Mn", "distance_Å": 5.73, "neighbours": 4, "spins": "half opposed", "J_meV": -0.25}, {"pair": "Mn–Mn", "distance_Å": 8.1, "neighbours": 4, "spins": "opposed", "J_meV": -0.68}, {"pair": "Mn–Mn", "distance_Å": 10.73, "neighbours": 2, "spins": "parallel", "J_meV": -0.06}]}, "ground_state": {"method": "r²SCAN+rVV10", "program": "dft", "energy_above_hull_meV_per_atom": 0, "magnetic_order": "antiferromagnetic"}, "notes_on_the_results": {"notes": ["They are fitted to E = −Σ J e·e over pairs of unit vectors, so a positive J favours parallel spins. There are 3 couplings, out to 10.7 Å, which take in those of longer bonds. The fit misses the energies by 0.02 meV per spin, where those energies span 3.3 meV per spin. One of the orders lies 0.12 meV per spin below the calculated order.", "All of one atom's couplings add up to: Mn +2.58 meV. In such a sum each counts as positive where it favours this order. In the model, parallel spins lie 3.2 meV per spin above this order, with the structure held.", "Cooled in UppASD, the model ends in a spiral or canted state, 0.13 meV per spin below this order. That gain is 9.0% of the cooled state's energy. In that state the Mn–Mn pairs at 5.73 Å that are opposed in this order have a mean cosine of −0.93, and the Mn–Mn pairs at 10.73 Å that are parallel in this order have a mean cosine of −1.00.", "In a classical Monte Carlo (UppASD) the cooled state orders at 6.7 K, against 11 K in mean field. Since that state isn't the collinear order that was calculated, neither of its temperatures is given as a value. The order's stiffness depends on distant couplings, which stand in for all longer ones, so the Monte Carlo's figure is rough."]}, "run_times": {"this_property": ["r²SCAN+rVV10 single point, 10 runs (28 atoms, spin-polarised): from 5 s to 24 s (both of those: 16 k-points) on 16 vCPUs, summing to 2.4 min.", "UppASD, classical Heisenberg Monte Carlo temperature scan with the model's ground state (2 spins and 10 couplings per cell, supercells of some thousands of spins): 27 s on 16 vCPUs (AMD EPYC).", "Together these used 45 vCPU-minutes."]}}